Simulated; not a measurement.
{"material": "amorphous SiO₂/largely crystalline HfO₂ with an oxide layer of 75% Tl and 25% Sc", "family": "dipole layers between amorphous silica and largely crystalline hafnia", "design": {"dopant": "Sc", "codopant": "Tl", "share": 75}, "added_cations_1e14_per_cm2": {"Sc": 1.81, "Tl": 5.44}, "method": "Learned potentials made this structure. NEP89 quenched the two films, and PET-MAD relaxed them, and then, with every mass set to 25 u, melted the middle of the stack at 5000 K, held it at 3200 K for 4.5 ps, cooled it to 1400 K in 9 ps and then to 100 K, and relaxed it. r²SCAN at 500 eV (PAW, Γ point, dipole correction) then relaxed it for up to 12 steps, towards 0.12 eV/Å. Atoms tagged 0 stayed where the potentials put them, and those tagged 2 moved as one body. The undoped stacks' and crystalline oxides' values were calculated beforehand in the DFT code, with the same PAW files. A threshold shift is the vacuum step of a blank, which is the same stack with a layer of HfO₂, less this stack's.", "check_against_measurements": "This method missed its check: for six elements, differences between mean shifts were 0.32 V off, where 0.25 was allowed and predicting no change gives 0.44. That supports a large change's direction, and not its size. The other quantities are unchecked. Measured with Sc alone, in other stacks: −0.05 V for a whole film of its oxide, with fixed charge taken out (Adachi et al., ECS Transactions 11(4), 157, 2007). No measured shift was compared for Tl.", "limits": "There is no silicon channel, gate metal or fixed charge, and the layer was put at the interface by hand. The potentials have no explicit long-range electrostatics. PET-MAD's energies favour large dipoles more than r²SCAN's do, so it probably exaggerates differences between layers. The slab's free faces can set its gap. The melt's height is fixed by an assumed volume for each oxide, which the added thickness mostly repeats.", "note": "This is one small glass. Its step scatters from glass to glass by 0.6 to 1.2 V, depending on the layer, so only the mean of many is a prediction. A state's shares are as the DFT code divides it among the atoms, and another division would give other shares.", "zero_of_the_shifts": "The blank only adds HfO₂ to HfO₂, which should shift nothing, yet its vacuum step lies 0.26 ± 0.05 V from that of the stack with no layer, for an unknown cause. So the zero of these shifts is unsure by about that much, and those from the blank were mostly more negative than the measured ones.", "threshold_shift_of_all_cells_V": {"mean": -1.043, "standard_error": 0.072, "cells": 125, "mean_from_the_stack_with_no_layer": -0.776}, "r2SCAN": {"vacuum_step_hafnia_less_silica_eV": -1.299, "slab_gap_eV": 3.212, "highest_filled_state_shares": {"O": 0.56, "Si": 0.0, "Hf": 0.05, "Tl": 0.39, "Sc": 0.0}, "lowest_empty_state_shares": {"O": 0.37, "Si": 0.0, "Hf": 0.31, "Tl": 0.31, "Sc": 0.01}, "threshold_shift_V": 0.272, "largest_force_left_eV_per_angstrom": 0.096, "dopants": {"Sc": {"effective_coordination_number": 4.07, "oxygen_bond_angstrom": 2.034, "share_of_its_oxygens_on_Si": 0.67, "share_of_its_oxygens_on_Hf": 0.33}, "Tl": {"effective_coordination_number": 4.29, "oxygen_bond_angstrom": 2.734, "share_of_its_oxygens_on_Si": 0.27, "share_of_its_oxygens_on_Hf": 0.73}}, "Si_O_Si_bridges": 45, "oxygens_on_one_Si": 6, "O_O_bonds": 0}, "structure_from_the_learned_potentials": {"cell_angstrom": [10.5, 10.5, 29.0], "elements": "O Si O Si O O O O O O Si O Si O O O O Si O Si O O O Si O O Si O O O O Si Si Si O O Si O Si O O O O O O O Si Si Si O Si O Si Si O Si O O O O Si O Si Si O O O O O O Si O O Hf O O O O O O O Hf O O Hf O O Hf Hf Hf Hf O O O O O Hf O O O O O Hf O Hf Hf Hf O Hf O Hf Hf O O O Hf O Hf Hf O O O O Hf O O O O O O Hf O O Hf O O Hf O O Hf Hf O O O Tl Tl O Sc O O Sc O Tl Tl Tl O O Tl", "tags": "10001100010110110101101110011001111100011100111000100111100001000000010011211212221112221112221121211221212112211211211221221222211222112112221111111111111111", "positions_angstrom": [[0.969, 2.973, 10.322], [8.499, 0.38, 6.4], [6.005, 5.307, 7.992], [9.253, 5.872, 6.935], [4.585, 0.638, 11.816], [6.926, 3.634, 9.951], [2.183, 1.842, 8.181], [8.112, 10.235, 7.843], [0.698, 2.908, 6.26], [6.399, 8.874, 9.085], [9.8, 2.844, 7.107], [10.058, 5.963, 10.596], [0.971, 1.756, 9.268], [5.594, 0.103, 7.373], [2.963, 3.07, 11.931], [7.121, 1.669, 11.927], [1.512, 9.627, 7.849], [6.622, 8.289, 10.557], [10.091, 1.973, 8.444], [9.403, 7.213, 9.795], [4.364, 4.026, 9.755], [7.318, 10.379, 5.388], [6.315, 0.879, 9.741], [4.131, 4.066, 11.367], [6.74, 9.553, 11.599], [7.854, 5.862, 6.102], [1.434, 7.113, 6.086], [1.726, 8.288, 14.592], [2.536, 8.561, 9.839], [1.994, 0.681, 5.82], [9.397, 4.352, 7.473], [2.082, 8.074, 13.072], [1.239, 9.323, 10.515], [1.299, 3.09, 11.9], [1.264, 6.929, 12.298], [5.314, 7.405, 10.831], [5.011, 2.874, 6.185], [5.503, 6.865, 5.885], [4.252, 7.87, 5.892], [8.008, 7.477, 10.563], [3.711, 7.85, 12.92], [1.064, 0.39, 10.14], [9.069, 6.907, 8.198], [4.816, 9.271, 5.177], [10.392, 8.509, 10.103], [1.72, 9.442, 12.118], [6.951, 3.274, 11.564], [2.5, 8.381, 8.241], [2.096, 2.129, 6.576], [8.59, 2.023, 6.377], [4.764, 6.783, 12.222], [5.71, 4.23, 5.604], [5.738, 3.947, 8.868], [0.015, 5.894, 12.167], [8.015, 4.055, 12.423], [6.093, 0.53, 11.334], [0.662, 4.431, 12.48], [1.685, 7.072, 7.705], [0.053, 6.23, 5.967], [9.991, 10.393, 6.094], [1.025, 9.971, 6.319], [5.457, 3.588, 12.123], [6.66, 10.376, 8.555], [6.28, 5.552, 6.391], [3.852, 8.416, 7.359], [5.303, 1.534, 5.303], [3.381, 3.003, 6.151], [5.571, 2.79, 7.729], [1.128, 8.597, 5.491], [1.033, 1.774, 12.765], [5.718, 0.02, 5.75], [2.946, 6.941, 5.4], [6.563, 8.435, 17.576], [7.486, 6.903, 16.785], [6.386, 9.278, 22.004], [6.026, 6.401, 13.099], [9.812, 1.268, 18.527], [6.384, 4.031, 22.005], [9.76, 3.942, 18.4], [8.137, 3.705, 23.816], [8.136, 8.956, 23.817], [4.634, 5.145, 22.298], [3.454, 4.758, 17.653], [1.215, 10.394, 20.081], [9.75, 9.795, 19.26], [9.885, 9.279, 22.0], [1.143, 1.263, 23.763], [8.135, 10.394, 22.29], [8.545, 2.974, 16.89], [2.937, 0.97, 19.527], [7.44, 9.914, 16.396], [9.888, 1.304, 21.809], [4.637, 1.263, 23.763], [2.882, 4.032, 22.006], [8.379, 1.255, 15.95], [1.207, 5.207, 20.058], [4.637, 10.393, 22.291], [4.448, 2.572, 19.431], [1.133, 3.703, 23.823], [7.967, 10.315, 20.133], [6.216, 5.769, 18.189], [6.386, 6.555, 21.814], [2.885, 7.809, 23.395], [8.15, 5.333, 20.198], [2.885, 2.556, 23.39], [4.507, 0.962, 16.146], [9.886, 2.558, 23.391], [1.648, 2.612, 19.592], [9.896, 6.025, 19.396], [1.131, 8.956, 23.817], [1.135, 5.144, 22.298], [10.039, 2.609, 19.814], [4.665, 0.028, 20.178], [2.888, 1.309, 21.803], [7.729, 2.634, 19.887], [3.027, 4.172, 19.451], [4.631, 3.703, 23.819], [6.524, 4.345, 19.569], [5.242, 4.486, 16.704], [9.888, 4.028, 22.004], [8.128, 1.266, 23.761], [4.678, 5.054, 20.231], [1.142, 6.516, 23.767], [1.134, 10.395, 22.29], [9.427, 6.243, 13.293], [2.89, 6.559, 21.811], [2.884, 9.283, 22.008], [9.885, 6.555, 21.813], [8.137, 6.515, 23.769], [6.193, 0.67, 17.704], [6.387, 1.069, 19.598], [6.384, 1.306, 21.805], [4.637, 8.953, 23.817], [6.386, 7.807, 23.395], [10.452, 7.911, 19.505], [9.111, 9.426, 17.528], [9.886, 7.811, 23.393], [5.725, 10.169, 15.301], [6.73, 3.426, 17.66], [6.383, 2.558, 23.388], [8.137, 5.145, 22.296], [4.636, 6.512, 23.773], [6.319, 5.685, 15.567], [9.213, 6.398, 17.602], [5.541, 7.879, 19.653], [9.125, 0.779, 13.425], [3.765, 5.554, 11.829], [2.894, 0.854, 12.811], [3.164, 0.656, 14.681], [4.843, 2.848, 15.736], [7.66, 5.419, 13.805], [7.912, 8.205, 15.372], [2.412, 7.85, 19.558], [0.992, 10.265, 15.88], [4.408, 7.998, 15.503], [3.17, 0.522, 17.632], [8.623, 4.262, 15.486], [0.412, 5.803, 15.499]]}, "structure_after_r2SCAN": {"cell_angstrom": [10.5, 10.5, 29.0], "elements": "O Si O Si O O O O O O Si O Si O O O O Si O Si O O O Si O O Si O O O O Si Si Si O O Si O Si O O O O O O O Si Si Si O Si O Si Si O Si O O O O Si O Si Si O O O O O O Si O O Hf O O O O O O O Hf O O Hf O O Hf Hf Hf Hf O O O O O Hf O O O O O Hf O Hf Hf Hf O Hf O Hf Hf O O O Hf O Hf Hf O O O O Hf O O O O O O Hf O O Hf O O Hf O O Hf Hf O O O Tl Tl O Sc O O Sc O Tl Tl Tl O O Tl", "tags": "10001100010110110101101110011001111100011100111000100111100001000000010011211212221112221112221121211221212112211211211221221222211222112112221111111111111111", "positions_angstrom": [[0.964, 2.964, 10.342], [8.499, 0.38, 6.4], [6.005, 5.307, 7.992], [9.253, 5.872, 6.935], [4.622, 0.659, 11.776], [6.923, 3.65, 9.962], [2.183, 1.842, 8.181], [8.112, 10.235, 7.843], [0.698, 2.908, 6.26], [6.402, 8.875, 9.078], [9.8, 2.844, 7.107], [10.104, 5.981, 10.584], [0.972, 1.764, 9.269], [5.594, 0.103, 7.373], [2.972, 3.086, 11.923], [7.159, 1.688, 11.933], [1.512, 9.627, 7.849], [6.636, 8.292, 10.548], [10.091, 1.973, 8.444], [9.418, 7.219, 9.791], [4.364, 4.038, 9.754], [7.318, 10.379, 5.388], [6.357, 0.89, 9.738], [4.146, 4.079, 11.366], [6.757, 9.557, 11.59], [7.854, 5.862, 6.102], [1.434, 7.113, 6.086], [1.757, 8.404, 14.567], [2.54, 8.566, 9.836], [1.994, 0.681, 5.82], [9.397, 4.352, 7.473], [2.11, 8.128, 13.057], [1.246, 9.336, 10.505], [1.306, 3.097, 11.916], [1.321, 6.942, 12.309], [5.324, 7.403, 10.799], [5.011, 2.874, 6.185], [5.503, 6.865, 5.885], [4.252, 7.87, 5.892], [8.02, 7.476, 10.557], [3.734, 7.895, 12.883], [1.059, 0.396, 10.129], [9.069, 6.907, 8.198], [4.816, 9.271, 5.177], [10.394, 8.526, 10.099], [1.74, 9.472, 12.095], [6.966, 3.294, 11.581], [2.5, 8.381, 8.241], [2.096, 2.129, 6.576], [8.59, 2.023, 6.377], [4.77, 6.807, 12.197], [5.71, 4.23, 5.604], [5.738, 3.947, 8.868], [0.058, 5.924, 12.156], [8.006, 4.103, 12.448], [6.14, 0.548, 11.327], [0.671, 4.448, 12.479], [1.685, 7.072, 7.705], [0.053, 6.23, 5.967], [9.991, 10.393, 6.094], [1.025, 9.971, 6.319], [5.462, 3.583, 12.124], [6.66, 10.376, 8.555], [6.28, 5.552, 6.391], [3.852, 8.416, 7.359], [5.303, 1.534, 5.303], [3.381, 3.003, 6.151], [5.571, 2.79, 7.729], [1.128, 8.597, 5.491], [1.075, 1.79, 12.807], [5.718, 0.02, 5.75], [2.946, 6.941, 5.4], [7.015, 8.682, 17.632], [7.788, 7.128, 16.734], [6.702, 9.628, 21.975], [6.039, 6.469, 13.081], [10.139, 1.622, 18.538], [6.699, 4.381, 21.976], [10.037, 4.276, 18.368], [8.452, 4.055, 23.787], [8.452, 9.306, 23.788], [4.95, 5.495, 22.27], [3.75, 5.046, 17.645], [1.545, 10.715, 20.045], [10.068, 10.142, 19.235], [10.2, 9.629, 21.971], [1.458, 1.612, 23.735], [8.45, 10.744, 22.262], [8.797, 3.259, 16.919], [3.259, 1.304, 19.49], [7.773, 10.183, 16.421], [10.204, 1.654, 21.78], [4.952, 1.612, 23.734], [3.198, 4.382, 21.977], [8.686, 1.556, 15.953], [1.497, 5.534, 20.026], [4.952, 10.742, 22.262], [4.755, 2.904, 19.432], [1.449, 4.052, 23.795], [8.27, 10.649, 20.088], [6.56, 6.007, 18.15], [6.701, 6.905, 21.785], [3.2, 8.158, 23.366], [8.457, 5.685, 20.171], [3.2, 2.906, 23.362], [4.827, 1.208, 16.087], [10.201, 2.908, 23.363], [1.966, 2.94, 19.576], [10.19, 6.365, 19.357], [1.446, 9.306, 23.789], [1.451, 5.493, 22.269], [10.364, 2.976, 19.806], [4.985, 0.373, 20.152], [3.203, 1.659, 21.774], [8.072, 2.966, 19.903], [3.322, 4.51, 19.46], [4.946, 4.053, 23.79], [6.832, 4.654, 19.581], [5.515, 4.723, 16.718], [10.204, 4.378, 21.976], [8.444, 1.616, 23.732], [4.987, 5.388, 20.205], [1.457, 6.865, 23.738], [1.449, 10.745, 22.261], [9.462, 6.329, 13.25], [3.205, 6.908, 21.782], [3.199, 9.633, 21.98], [10.2, 6.904, 21.785], [8.452, 6.864, 23.74], [6.482, 0.892, 17.684], [6.692, 1.418, 19.555], [6.699, 1.655, 21.776], [4.952, 9.302, 23.788], [6.702, 8.156, 23.367], [10.745, 8.249, 19.479], [9.54, 9.798, 17.462], [10.201, 8.161, 23.364], [6.123, 10.488, 15.235], [6.961, 3.614, 17.726], [6.699, 2.907, 23.36], [8.453, 5.494, 22.267], [4.951, 6.862, 23.744], [6.444, 6.007, 15.556], [9.547, 6.74, 17.552], [5.83, 8.205, 19.633], [9.187, 0.692, 13.399], [3.781, 5.563, 11.841], [2.978, 0.918, 12.812], [3.465, 0.816, 14.644], [5.143, 3.095, 15.711], [7.715, 5.521, 13.8], [8.187, 8.477, 15.355], [2.689, 8.214, 19.456], [1.208, 10.547, 15.886], [4.778, 8.309, 15.308], [3.496, 0.838, 17.604], [8.678, 4.606, 15.568], [0.644, 6.156, 15.479]]}, "run_times": ["melt and quench of 2 cells with the learned potential PET-MAD, 64 runs (158 atoms): 2,250 to 5,019 s each on 4 vCPUs (AMD EPYC, Intel Xeon).", "r²SCAN relaxation, 125 runs (158 atoms): 89 to 966 s each on 16 vCPUs (AMD EPYC, Intel Xeon).", "HSE06 single point, 4 runs (158 atoms): 521 to 695 s each on 16 vCPUs (AMD EPYC, Intel Xeon)."]}